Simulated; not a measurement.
{"material": "amorphous Sb₄₀As₂₆Se₃₄", "nominal_atomic_percent": {"As": 26.0, "Sb": 40.0, "Se": 34.0}, "how_its_cells_were_made": "A learned potential (a NEP) cooled 6 melts of about 100 atoms (starting temperature 1200 K) at 0.7 K/ps, under 0.3 GPa, and another, PET-MAD, annealed them. VASP, in r²SCAN+rVV10 without spin, then relaxed each glass's atoms and volume at 0 K. The melts were cooled under a load, which was chosen to bring six trial glasses near their measured densities. So fast a quench leaves more disorder than a real glass has, and the composition may really crystallise or unmix.", "cell": "Number 1 of 6. One cell's values scatter about the glass's.", "atoms_in_the_cell": {"As": 26, "Sb": 40, "Se": 34}, "structure": {"method": "A learned potential's quench, last relaxed in r²SCAN+rVV10 by our DFT code.", "cubic_cell_side_angstrom": 14.336, "positions_angstrom": {"As": [[10.66, 11.09, 11.9], [13.05, 10.86, 11.33], [12.11, 7.5, 5.16], [3.06, 6.88, 4.85], [6.79, 1.63, 7.92], [9.13, 13.9, 9.71], [11.46, 4.98, 2.32], [14.21, 1.94, 1.18], [3.32, 1.33, 2.47], [1.48, 8.64, 4.15], [13.66, 10.73, 13.75], [14.33, 13.85, 9.21], [8.71, 0.14, 7.34], [13.67, 5.61, 3.14], [12.24, 13.39, 2.6], [9.82, 11.54, 5.24], [10.18, 8.71, 12.08], [6.38, 5.26, 9.19], [0.74, 11.69, 8.3], [9.17, 0.7, 0.17], [11.24, 12.72, 6.93], [7.85, 12.99, 14.06], [8.92, 11.58, 1.47], [13.24, 0.03, 13.05], [0.51, 4.28, 1.44], [12.63, 13.27, 10.91]], "Sb": [[7.45, 12.18, 6.72], [1.96, 2.67, 9.31], [8.45, 3.55, 9.05], [0.45, 5.28, 5.93], [3.32, 10.57, 3.81], [3.99, 8.45, 12.63], [5.28, 4.6, 11.57], [6.83, 6.7, 6.51], [12.92, 4.38, 10.47], [9.98, 6.68, 3.73], [5.61, 13.35, 1.2], [3.09, 10.42, 9.49], [11.74, 12.55, 0.07], [7.78, 7.26, 10.37], [12.16, 9.6, 3.51], [14.26, 8.06, 2.02], [9.14, 11.24, 9.68], [7.11, 2.47, 0.56], [0.92, 0.49, 3.17], [10.88, 7.38, 7.5], [11.71, 1.55, 1.86], [6.59, 0.36, 10.25], [8.04, 9.26, 13.57], [2.72, 3.86, 2.91], [10.26, 1.35, 12.09], [4.05, 14.19, 7.2], [9.93, 5.29, 13.2], [6.85, 11.02, 11.48], [5.09, 6.08, 3.16], [7.66, 3.23, 4.58], [13.11, 10.76, 6.68], [5.23, 9.48, 1.85], [11.08, 3.08, 4.2], [11.92, 7.43, 13.74], [1.67, 5.43, 13.18], [13.44, 1.74, 7.49], [1.08, 12.74, 13.51], [4.38, 8.9, 6.05], [9.65, 13.42, 3.37], [2.97, 1.62, 14.14]], "Se": [[8.86, 5.01, 6.25], [12.37, 4.07, 6.25], [3.86, 4.04, 0.01], [5.33, 12.72, 8.89], [10.07, 5.75, 10.62], [0.49, 2.81, 11.43], [6.96, 11.22, 2.91], [2.16, 14.29, 10.04], [12.5, 0.05, 5.66], [6.87, 7.79, 4.07], [5.57, 9.18, 10.05], [5.32, 4.36, 5.15], [5.23, 0.57, 13.41], [2.42, 8.6, 7.78], [2.08, 12.47, 6.46], [13.69, 6.74, 11.91], [8.53, 8.56, 7.45], [8.08, 2.71, 11.59], [11.76, 3.44, 13.03], [1.56, 3.03, 5.19], [1.85, 9.53, 11.57], [1.24, 12.6, 1.79], [11.64, 1.98, 9.24], [4.43, 10.88, 14.14], [7.99, 4.46, 2.32], [4.18, 2.42, 10.73], [3.27, 6.16, 11.03], [5.57, 13.33, 5.22], [12.28, 9.27, 8.61], [0.58, 5.18, 8.59], [6.98, 6.93, 12.96], [2.57, 7.41, 0.34], [10.19, 8.67, 2.02], [6.71, 1.04, 2.64]]}}, "density": {"method": "The volume that VASP's r²SCAN+rVV10 gave after the learned potential's quench.", "known_error": "It was about 4% under the measured density in 32 chalcogenide glasses and films.", "g_per_cm3": 5.36}, "thermal_conductivity": {"method": "Calculated by the harmonic theory of Allen and Feldman, in r²SCAN+rVV10 without spin, by our plane-wave PAW DFT code. That relaxed the cell's atoms again at its volume, to 0.003 eV/Å, and found its force constants by perturbation theory, at 300 eV and Γ. They were interpolated to 4×4×4 wavevectors, with the long-ranged forces of the Born charges. A mode's diffusivity sums its couplings to the others by the heat flux, and we gave that sum's delta function a Gaussian's standard deviation of 0.35 meV, which is four spacings of the lower half of the modes. The modes have Bose–Einstein statistics, and the structure is frozen at every temperature. Anharmonicity, the long free paths of sound waves, any electrons' heat and a film's interfaces are left out.", "known_error": "It usually reads low, and it failed its check on changes. For about 35 chalcogenide glasses and films at room temperature, it gave a median of about 0.75 of the measured value, and 0.6 to 1.15 for eight in ten. Most bulk selenides read about 0.7, as did Ge₂Sb₂Te₅, the best-measured film, while one laboratory's films and two Te-rich glasses mostly read high. It followed the changes among bulk Ge–Ga–Se glasses, but among like tellurides it did worse than assuming none. Other temperatures are unchecked, and many such glasses soften or crystallise below 600 K.", "at_300_k_w_per_m_k": 0.188, "along_x_y_and_z_at_300_k_w_per_m_k": [0.211, 0.189, 0.163], "by_temperature_w_per_m_k": {"100 K": 0.171, "150 K": 0.181, "200 K": 0.185, "250 K": 0.187, "300 K": 0.188, "400 K": 0.189, "500 K": 0.19, "600 K": 0.19}}, "dielectric_response": {"method": "Perturbation theory in r²SCAN+rVV10 by our DFT code, on one shifted k-point, with the ions' part from the harmonic modes at Γ. One soft mode can dominate that part in a cell.", "known_error": "These weren't checked against measurements, and defect levels in a quenched cell's gap can inflate them. In 99 chalcogenide cells the electronic constant was a median 6% above that of a method in VASP, and the static one 9%. In this cell, the program warned that the k-points may be too few for this response.", "electronic_dielectric_constant": 16.5, "static_dielectric_constant": 37.7, "mean_born_charges_e": {"As": -0.58, "Sb": 2.63, "Se": -2.65}}, "run_times": ["r²SCAN+rVV10 relaxation, perturbation theory with a field and Allen–Feldman sums in our DFT code (100 atoms): 1,072 s on 16 vCPUs (AMD EPYC)."]}